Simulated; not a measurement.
{"formula": "SrSnTe2", "space_group": "P2_1/c", "property": "electric field gradients and quadrupole couplings", "method": {"name": "r²SCAN+rVV10", "program": "dft", "known_error": "In our tests on 74 crystals, 83 quadrupole couplings of various elements lay typically 10% from the measured ones, and within 25% four times in five, though small ones can be far off."}, "notes": ["The gradients are for atoms at rest. Vzz is the tensor's principal value of largest size. A coupling is the size of eQVzz/h, for the isotope's tabulated quadrupole moment Q (Stone, IAEA, INDC(NDS)-0833, 2021). A site's number counts its element's sites in the structure's order.", "Spin–orbit coupling is left out, which can move the gradients at and beside Sn and Te. In our tests it moved some heavy elements' by next to nothing, and Bi's in Bi₂Se₃ by over half.", "The remaining notes are on the crystal's structure and ground state.", "Without spin–orbit coupling, a narrow gap in r²SCAN+rVV10 of a compound of Sb, Te, Hg or Tl can be too wide as well as too narrow.", "With spin–orbit coupling a gap in r²SCAN+rVV10 is usually too narrow, so it needn't be nearer the real one than the gap without."], "caution": "The crystal's structure or ground state is in some doubt; see the notes after the results.", "values": {"sites": {"Sr": {"Vzz_1e21_V_per_m2": 0.58, "asymmetry": 0.41, "Vzz_axis": "at 85° to its shortest bond (to Te)", "isotope": "87Sr", "quadrupole_coupling_size_MHz": 4.28, "highest_NQR_line_MHz": 0.703}, "Sn": {"Vzz_1e21_V_per_m2": -2.41, "asymmetry": 0.63}, "Te1": {"Vzz_1e21_V_per_m2": 28.2, "asymmetry": 0.04}, "Te2": {"Vzz_1e21_V_per_m2": -29.3, "asymmetry": 0.15}}}, "structure": {"cell": {"a": 6.589, "b": 13.169, "c": 6.557, "beta": 89.88}, "sites": [["Sr", "4e", 0.0025, 0.1246, 0.2511], ["Sn", "4e", 0.5193, 0.639, 0.7658], ["Te", "4e", 0.023, 0.1259, 0.7503], ["Te", "4e", 0.4994, 0.6323, 0.235]], "relaxed_in": "r²SCAN+rVV10", "starting_structure": "a guess, made by putting other elements into a known structure and scaling its cell"}, "ground_state": {"method": "r²SCAN+rVV10", "program": "dft", "energy_above_hull_meV_per_atom": 24, "magnetic_order": "none"}, "notes_on_the_results": {"notes": ["The remaining notes are on the crystal's structure and ground state.", "The crystal's relaxation moved far from the starting structure."]}, "run_times": {"this_property": ["r²SCAN+rVV10 single point with electric field gradients (16 atoms, 64 k-points): 24 s on 16 vCPUs (Intel Xeon)."]}}